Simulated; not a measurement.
{"formula": "La2RuSn4", "space_group": "Amm2", "property": "relaxed structure and formation energy", "method": {"name": "r²SCAN", "program": "dft", "known_error": "On alloys and other crystals with few anions or none in our tests, it missed measured formation enthalpies by 0.05 eV per atom and volumes by 1.5% on average. Its competing phases and elements may have used any of our builds. Put on one zero, their energies agreed within 0.13 meV per atom in nine of ten, but about one magnetic run in fifty ended in another state."}, "notes": ["A learned potential took the relaxation's first steps, and DFT finished it. No distortion of lower symmetry was looked for, except any that an order of spins or orbitals brings, so the crystal may be unstable against one.", "The values with spin–orbit coupling rest on a further run, with no atom moved. All the others leave it out.", "The hull is built from a list of measured and predicted phases of these elements, in the same method. Most of those were relaxed by a learned potential and then loosely by DFT, which in a few left the potential's cell as it was.", "In our tests the cohesive energies of 22 transition metals missed by 0.4 eV per atom on average, and a compound carries its elements' errors in proportion.", "The states at the Fermi level are averaged over about 0.1 eV.", "A label such as La1 counts that element's sites, in the structure's order.", "The formation energy is relative to double hcp La, hcp Ru and grey Sn.", "The relaxed crystal is itself among the listed phases, one from the Materials Project.", "r²SCAN puts grey tin, the reference for Sn, about 0.1 eV per atom too far below white tin, the metal (against the real difference in Mehl et al., arXiv:2010.07168). So a metal's formation energy can be about 0.1 eV too high for each Sn atom, as our fit to measured intermetallics also finds, with a wide scatter. That changes its energy above the hull only where elemental Sn is a competing phase."], "structure": {"cell": {"a": 4.628, "b": 4.716, "c": 17.349}, "sites": [["La", "2a", 0, 0, 0], ["La", "2b", 0.5, 0, 0.2073], ["Ru", "2a", 0, 0, 0.7969], ["Sn", "2a", 0, 0, 0.3634], ["Sn", "2a", 0, 0, 0.6482], ["Sn", "2b", 0.5, 0, 0.535], ["Sn", "2b", 0.5, 0, 0.8642]], "relaxed_in": "r²SCAN", "before_relaxation": {"source": "a calculated one from the Materials Project", "space_group": "Amm2", "cell": {"a": 4.69, "b": 4.759, "c": 17.144}, "sites": [["La", "2a", 0, 0, 0], ["La", "2b", 0.5, 0, 0.2054], ["Ru", "2a", 0, 0, 0.7971], ["Sn", "2a", 0, 0, 0.3639], ["Sn", "2a", 0, 0, 0.646], ["Sn", "2b", 0.5, 0, 0.528], ["Sn", "2b", 0.5, 0, 0.8634]]}}, "values": {"formation_energy_eV_per_atom": -0.639, "energy_above_hull_meV_per_atom": 42, "cohesive_energy_eV_per_atom": 4.52, "band_gap_eV": 0.0, "states_at_fermi_level_per_eV_per_atom": 0.72, "unenhanced_sommerfeld_coefficient_mJ_per_K2_per_mol_of_atoms": 1.7, "density_g_per_cm3": 7.49, "volume_Å3_per_atom": 27.05, "magnetic_order": "none", "formation_energy_with_spin_orbit_eV_per_atom": -0.642, "band_gap_with_spin_orbit_eV": 0.0, "states_at_fermi_level_with_spin_orbit_per_eV_per_atom": 0.7, "dimensions_of_bonding": 3, "is_polar": true, "nearest_neighbours_Å": {"Ru–Sn": 2.58, "Sn–Sn": 3.04, "La–Sn": 3.3}, "neighbours": {"La1": "10 Sn at 3.30 to 3.49 Å and 1 Ru at 3.52 Å", "La2": "10 Sn at 3.46 to 3.81 Å and 4 Ru at 3.65 Å", "Ru": "5 Sn (1 at 2.58, 2 at 2.59 and 2 at 2.63 Å) and 5 La (1 at 3.52 and 4 at 3.65 Å)", "Sn1 and Sn4": "2 Ru at 2.59 to 2.63 Å (126 to 128° apart), 4 Sn at 3.30 Å and 4 La at 3.30 to 3.60 Å", "Sn2": "1 Ru at 2.58 Å, 2 Sn at 3.04 Å and 6 La (4 at 3.46 and 2 at 3.49 Å)", "Sn3": "2 Sn at 3.04 Å (99° apart) and 6 La (4 at 3.36 and 2 at 3.81 Å) [4 more Sn at 3.77 to 3.79 Å]"}, "lowest_mixture_of_other_formulas": [{"formula": "LaRuSn3", "space_group": "Pm-3n", "share_of_atoms": 0.536, "formation_energy_eV_per_atom": -0.564, "structure_is_from": "the Materials Project"}, {"formula": "La2Sn3", "space_group": "P-1", "share_of_atoms": 0.357, "formation_energy_eV_per_atom": -0.837, "structure_is_from": "the Materials Project"}, {"formula": "LaRuSn", "space_group": "C2/m", "share_of_atoms": 0.107, "formation_energy_eV_per_atom": -0.627, "structure_is_by_analogy": true}], "energy_above_that_mixture_meV_per_atom": 29}, "notes_on_the_results": {"notes": ["The crystal lies 42 meV per atom above another structure of this formula, one built by analogy in space group Pnma. That structure has a formation energy of −0.681 eV per atom and 26.8 Å³ per atom, and is listed with 28 atoms in its primitive cell. On its own mesh of k-points, that structure's gap is zero in r²SCAN.", "No lower state came from starting with parallel or opposed spins. The first, coarse run had moments, which died in the relaxation."]}, "run_times": {"relaxation_and_ground_state": ["The learned potential PET-MAD, first guess at the structure, which DFT may not use (7 atoms): 11 s on 4 vCPUs (AMD EPYC).", "r²SCAN single point, 10 runs: from 14 s (7 atoms, 160 k-points, light settings) to 75 s (14 atoms, 80 k-points, spin-polarised, light settings) on 4 vCPUs (AMD EPYC), summing to 5.0 min.", "r²SCAN single point, 2 runs (14 atoms, spin-polarised, light settings): 13 s (80 k-points) and 16 s (98 k-points) on 16 vCPUs (AMD EPYC).", "r²SCAN relaxation, 2 runs (7 atoms, 224 k-points, spin-polarised, 6 steps): 27 to 31 s each on 16 vCPUs (AMD EPYC).", "r²SCAN single point with band energies (7 atoms, 280 k-points, bands at 214 k-points): 13 s on 16 vCPUs (AMD EPYC).", "r²SCAN single point with density of states (7 atoms, 100 k-points, 800-point k-mesh for the density of states): 33 s on 4 vCPUs (AMD EPYC).", "r²SCAN+SOC single point with density of states (7 atoms, 100 k-points, 800-point k-mesh for the density of states): 29 s on 16 vCPUs (AMD EPYC).", "Together these used 57 vCPU-minutes."]}}